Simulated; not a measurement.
{"formula": "Co4Ni3Pt", "space_group": "Pmma", "property": "magnetocrystalline anisotropy and orbital moments", "method": {"name": "r²SCAN with spin–orbit coupling, in the projected form, by second variation, summed by tetrahedra, without the spins' canting", "program": "dft", "known_error": "On 20 ferromagnetic metals in our tests, given their measured structures and orders, it had the measured easy direction for 16 and the anisotropy constant within a factor of two for 10, but another order can reverse its sign. r²SCAN has no unique form for spins that can tilt. On 60 random magnets with small cells, in the DFT code but with smearing, older PAW data and coarser k-meshes, the spin–orbit part in its multicollinear form, which we trust less, differed from the projected form's by a median of 21%, and had the other sign for 6."}, "notes": ["The anisotropy field is 2K/M, the magnetic hardness is √(K/μ₀M²), and the bound on the energy product is for a coercivity as large as that field.", "With so heavy an element, second variation can be a third off a self-consistent result.", "The anisotropy is for 0 K, and includes the dipolar energy. We haven't tested the orbital moments against measurements.", "An element's sites are numbered as they come in the structure.", "The remaining notes are on the crystal's structure and ground state.", "r²SCAN puts the magnetic metals Cr, Fe and Co too low in energy beside many of their compounds, so one that has been made can seem unstable, most of all where that element is among its competing phases.", "r²SCAN can give a metal moments that are too large, or that the real one lacks, and can choose the wrong order."], "values": {"anisotropy_constant_MJ_per_m3": 1.83, "anisotropy_energy_meV_per_magnetic_atom": 0.15, "easy_axis": "c", "hard_axis": "a", "direction_is_clear_of_the_k_point_error": true, "anisotropy_field_T": 3.5, "magnetic_hardness_parameter": 1.15, "bound_on_the_energy_product_kJ_per_m3": 345, "spin_magnetisation_T": 1.32, "orbital_moments_μB": {"spins along c": {"Co1": 0.087, "Co2": 0.077, "Ni1": 0.032, "Ni2": 0.049, "Ni3": 0.031, "Pt": 0.093}, "spins along b": {"Co1": 0.084, "Co2": 0.078, "Ni1": 0.043, "Ni2": 0.04, "Ni3": 0.02, "Pt": 0.096}}}, "structure": {"cell": {"a": 8.193, "b": 4.999, "c": 4.441}, "sites": [["Co", "4g", 0, 0.24, 0], ["Co", "4k", 0.25, 0.2402, 0.3111], ["Ni", "2c", 0, 0, 0.5], ["Ni", "2e", 0.25, 0, 0.8136], ["Ni", "2f", 0.25, 0.5, 0.8333], ["Pt", "2d", 0, 0.5, 0.5]], "relaxed_in": "r²SCAN", "starting_structure": "a calculated one from the Alexandria database"}, "ground_state": {"method": "r²SCAN", "program": "dft", "energy_above_hull_meV_per_atom": 27, "magnetic_order": "ferromagnetic"}, "notes_on_the_results": {"notes": ["Spin–orbit coupling is added to the collinear state by second variation. In r²SCAN the spin moments within atomic spheres are Co1 2.07, Co2 2.07, Ni1 0.80, Ni2 0.82, Ni3 0.80, Pt 0.37 μB. The magnetic atoms are taken to be those of Co1, Co2, Ni1, Ni2 and Ni3.", "The easiest direction is c. Spins along b cost 0.149 meV per magnetic atom more, and along a, the hardest, 0.167. The barrier between the first two is K = 1.83 MJ/m³, to within about 0.06 from the k-points and how they are summed.", "In meV per magnetic atom, the energy along b less that along c is made of +0.158 from spin–orbit coupling in second variation with smearing, −0.004 from removing the smearing and −0.006 from the dipolar fields between the atoms (without a sample's shape). Half the change in each element's spin–orbit energy is Co −0.062, Ni +0.066, Pt +0.153. That splits what two elements cause together equally between them, and would add up to the first part if second order were exact.", "Orbital moments are means over a site's atoms, projected on orthogonalised (Löwdin) atomic orbitals, in second variation, and positive where parallel to the atom's spin.", "The dipolar part is summed over the spin density of the run without spin–orbit coupling. It leaves out each atom's field on itself, taking an atom to be all the points that lie nearest to it.", "In its projected form, r²SCAN sees the spin density only along the direction that is being tested, so a tilt of the spins away from that direction has no exchange field. Symmetry lets the spins cant when they lie along some of these directions. The projected form leaves out the energy of that canting, which can exceed the whole anisotropy, and reverse its sign.", "The finest k-mesh has 5,832 points. The directions' energies are summed on it by tetrahedra, which have no smearing but converge more slowly with the k-mesh. The density, the spin and orbital moments and the elements' shares have a Gaussian smearing of 0.1 eV. The PAW data and the cutoff, of 627 eV, are the defaults of the DFT code."]}, "run_times": {"this_property": ["r²SCAN single point (16 atoms, 216 k-points, spin-polarised): 2.1 min on 8 vCPUs (Intel Xeon).", "NumPy and SciPy, dipolar sum over the spin density: 13 s on 8 vCPUs (Intel Xeon).", "r²SCAN single point with force-theorem magnetic anisotropy, continued from the converged state, 2 runs (16 atoms, 216 k-points, spin-polarised): 15 min (1,728-point k-mesh for the non-self-consistent bands) and 33 min (5,832-point k-mesh for the non-self-consistent bands) on 8 vCPUs (Intel Xeon).", "Together these used 6.6 vCPU-hours."]}}